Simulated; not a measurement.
{"formula": "CsTlTcBr6", "space_group": "C2", "property": "band gap", "method": {"name": "HSE06, without phonons or spin–orbit coupling", "program": "dft", "known_error": "In our one test on a magnet of a 4d or 5d metal HSE06's gap was about 2 eV wider than the measured one, and in 44 magnetic insulators of 3d metals it missed by 0.7 eV on average."}, "notes": ["Whether the gap is direct is judged in the zone of the magnetic cell, which is twice as large as the crystal's primitive cell and folds its bands.", "Spin–orbit coupling, which is left out, may change this gap.", "The remaining notes are on the crystal's structure and ground state.", "r²SCAN+rVV10 can choose the wrong magnetic order, or give one to a crystal that really has none."], "caution": "The crystal's structure or ground state is in some doubt; see the notes after the results.", "structure": {"cell": {"a": 7.099, "b": 14.418, "c": 6.958, "beta": 95.28}, "sites": [["Cs", "2a", 0, 0, 0], ["Tl", "2b", 0, 0.3565, 0.5], ["Tc", "2b", 0, 0.6728, 0.5], ["Br", "4c", 0.1049, 0.549, 0.2772], ["Br", "4c", 0.1079, 0.7949, 0.2747], ["Br", "4c", 0.1809, 0.1768, 0.3104]], "relaxed_in": "r²SCAN+rVV10", "starting_structure": "a calculated one from the Alexandria database"}, "values": {"band_gap_eV": 2.31, "gap_type": "direct", "least_direct_gap_eV": 2.31, "band_gap_with_spin_orbit_eV": null}, "ground_state": {"method": "r²SCAN+rVV10", "program": "dft", "energy_above_hull_meV_per_atom": 129, "band_gap_eV": 1.63, "band_gap_with_spin_orbit_eV": 1.54, "magnetic_order": "antiferromagnetic"}, "notes_on_the_results": {"notes": ["HSE06 with spin–orbit coupling isn't set up here for magnets. The change that the coupling makes in r²SCAN+rVV10 would leave a gap of 2.22 eV, but what it does to this partly filled shell there needn't hold in HSE06.", "The remaining notes are on the crystal's structure and ground state.", "The crystal's relaxation began in space group P312 with 9 atoms in the primitive cell, and didn't keep that symmetry."]}, "run_times": {"this_property": ["HSE06 single point with band energies (18 atoms, 12 k-points, bands at 6 k-points, spin-polarised): 51 s on 32 vCPUs (Intel Xeon)."]}}